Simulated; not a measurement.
{"fragment": "C", "formula": "C", "face": "CoSi₂(110)", "about": "Part of a network of reactions for the thermal atomic layer deposition of CoSi2 on itself. The slab was cut from the crystal at rev-vdW-DF2's lattice (a = 5.349 Å), and is 7.6 Å thick, with its lowest 60% of atoms held and Co and Si outermost. In rev-vdW-DF2 its surface energy is 16% above that of the lowest face that was tried, (111), at chemical potentials midway between those of the film's equilibria with its two neighbouring solids. In rev-vdW-DF2's tests of this slab with Cl, CO and an adatom, a finer k-mesh than the energies' moved an energy of adsorption by up to 0.03 eV (1.8%), a wider cell (where the site was the same) by 0.02 eV (1.3%), and more held layers by 0.03 eV (1.8%), where the percentages are of those energies' mean size.", "method": "Plane-wave PAW DFT. rev-vdW-DF2 made the structures and vibrations, from starts that learned potentials proposed, and r²SCAN+rVV10, optB88-vdW and RPBE are single points on those structures. optB88-vdW is close kin to rev-vdW-DF2, so their agreement shows little, and RPBE has no dispersion, so it binds large fragments too weakly. A star marks what is adsorbed. Each fragment is alone in its cell on a clean face, where a film that grows is crowded and rough. Energies are electronic, with no zero-point energy unless they say so. The slab is Co30Si60, with its lowest 54 atoms held, in a cell of 1.21 nm² by 22.5 Å, with a dipole correction. Its k-mesh is 2×2 shifted for structures and 3×3 shifted for energies, which are extrapolated from a Gaussian smearing of 0.2 eV. Each energy had a search for lower electronic states. rev-vdW-DF2's also tested for a magnet, and the other methods have spin only where it found one. Free molecules and solids were relaxed in rev-vdW-DF2 too, in cells and meshes of their own, and each method has one cutoff for them and the slab. Atoms count as bonded within 1.22 times the sum of their covalent radii plus 0.1 Å, and hollows of different stacking aren't told apart. Wavenumbers are with the slab held still, so by the reduced mass the stretch of a bond to one of its atoms is too low, by up to about half where that atom is much the lighter.", "search": "The learned potential PET-MAD relaxed 32 starts, which were made by docking it at random sites. Another learned potential relaxed 48 more starts. DFT relaxed 2 of the proposed structures.", "known_errors": ["Against 9 binding energies of H, O and small molecules on Ru, Rh and Ir, derived from measurements, the mean absolute error was 0.33 eV (29% of the mean size) in rev-vdW-DF2, 0.49 (43%) in r²SCAN+rVV10, 0.33 (29%) in optB88-vdW and 0.29 (25%) in RPBE. In rev-vdW-DF2, all of them were too strong. RPBE's error is mostly that of NH₃ and two alkanes, which it binds too weakly or not at all. In rev-vdW-DF2, 7 differences between them of over 0.2 eV (0.61 on average) were 25% off, and 100% had the right sign. So rev-vdW-DF2 missed our pass mark (0.2 eV and 25%, with differences under 50% off and 85% right in sign). Trends between faces are barely tested. No measured case had a halogen, a precursor or a large ligand, or was on Mo or a compound.", "A random 75 early fragments were searched again, about three times as hard and from another seed. In rev-vdW-DF2 that found a state over 0.1 eV lower (3% of a mean formation energy) in 6 of them, by at most 0.8 eV. The larger ones among them had had about 50 to 65 starts on PET-MAD, where later ones have 112."], "formation_energy_eV": {"reaction": "CH4(g) → C* + 2 H2(g)", "rev-vdW-DF2": 2.22, "r²SCAN+rVV10": 2.24, "optB88-vdW": 2.21, "RPBE": 2.46, "range": "0.25 eV, 11% of their mean size (0.03 eV without RPBE)", "signs": "agree"}, "in_rev-vdW-DF2": {"bonded": "C to 2 Co and 2 Si", "bonds_to_the_slab_Å": {"C1–Si(s)": [1.81, 1.81], "C1–Co(s)": [1.92, 1.92]}, "bader_charge_e": -1.98, "work_function_eV": {"clean": 5.09, "with_it": 5.12}, "d_band_centre_of_the_bonded_atoms_when_clean_eV": -1.17, "largest_move_of_a_slab_atom_Å": 0.35, "wavenumbers_cm-1": "433 515 806", "poses_and_their_eV_above_it_on_the_structures_mesh": [["C to 2 Co and 2 Si", 0.0], ["C to 1 Co and 3 Si", 0.46]], "structure_Å": "C1 0.00 0.00 0.72; Co(s) -0.60 1.68 0.02; Co(s) 0.60 -1.68 0.02; Si(s) 1.58 0.57 0.05; Si(s) -1.58 -0.56 0.05"}, "run_times": ["a search for a fragment's poses with the learned potential PET-MAD (91 atoms): 112 s on 16 vCPUs (AMD EPYC).", "relaxations with a learned potential, and not DFT (91 atoms): 4 s on one shared H100.", "rev-vdW-DF2 relaxation of a slab, 3 runs (90 to 91 atoms): 25 to 86 s each on 16 vCPUs (AMD EPYC, Intel Xeon).", "rev-vdW-DF2 single point on a slab, with a search for lower electronic states, 3 runs (90 to 91 atoms): 28 to 260 s each on 16 vCPUs (AMD EPYC).", "r²SCAN+rVV10 single point on a slab, with a search for lower electronic states, 2 runs (90 to 91 atoms): 116 to 234 s each on 16 vCPUs (AMD EPYC, Intel Xeon).", "optB88-vdW single point on a slab, with a search for lower electronic states, 2 runs (90 to 91 atoms): 46 to 48 s each on 16 vCPUs (AMD EPYC, Intel Xeon).", "RPBE single point on a slab, with a search for lower electronic states, 2 runs (90 to 91 atoms): 48 to 50 s each on 16 vCPUs (AMD EPYC, Intel Xeon).", "rev-vdW-DF2 force constants of an adsorbate by finite differences in the DFT code (91 atoms): 356 s on 16 vCPUs (Intel Xeon)."]}